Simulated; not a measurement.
{"formula": "Cr(N2H5)2(SO4)2", "space_group": "P-1", "property": "lattice thermal conductivity", "of": {"temperature_K": 600}, "method": {"name": "the phonons' Boltzmann equation with three-phonon, four-phonon and isotope scattering but none by spins, and wave-like tunnelling between branches, on forces from r²SCAN+rVV10", "program": "The DFT code, phono3py 4.13 and FourPhonon 1.3, with our own scripts for the force constants", "known_error": "In our tests near 300 K, some in PBEsol, crystals that were too anharmonic for this method or had imaginary modes came out at 0.3 to 4 times the measured value."}, "notes": ["The forces are those of the antiferromagnetic state that was calculated, at 0 K. Heat that the spins carry is left out, and so is their scattering of phonons. That scattering would lower the lattice's part, above all where the spins are disordered. In our test at 300 K, MnF₂, MnO and MnTe, and NiO and Fe₂O₃ with a U, came out at 0.7 to 1.4 times their measured conductivities, but Cr₂O₃ at 3.4 times.", "An element's sites are numbered in the order in which the structure lists them.", "Wavevectors q are in the reciprocal axes of the conventional cell.", "The remaining notes are on the crystal's structure and ground state.", "Without a U, the gap in r²SCAN+rVV10 of a compound with moments on an open d shell can be several times too narrow.", "r²SCAN+rVV10 can choose the wrong magnetic order, or give one to a crystal that really has none."], "caution": "Some of these results are doubtful; see the notes after them.", "values": {"conductivity_W_per_m_K": null}, "structure": {"cell": {"a": 5.473, "b": 5.623, "c": 7.176, "alpha": 92.65, "beta": 103.06, "gamma": 97.25}, "sites": [["Cr", "1a", 0, 0, 0], ["N", "2i", 0.0738, 0.8249, 0.2579], ["N", "2i", 0.2769, 0.6803, 0.279], ["H", "2i", 0.083, 0.2872, 0.7256], ["H", "2i", 0.1238, 0.9413, 0.3784], ["H", "2i", 0.2456, 0.5574, 0.1632], ["H", "2i", 0.2929, 0.5936, 0.4053], ["H", "2i", 0.4442, 0.7954, 0.2866], ["S", "2i", 0.3412, 0.7417, 0.7731], ["O", "2i", 0.1307, 0.7241, 0.8782], ["O", "2i", 0.2938, 0.5212, 0.6413], ["O", "2i", 0.3283, 0.9553, 0.6603], ["O", "2i", 0.4131, 0.2443, 0.0887]], "relaxed_in": "r²SCAN+rVV10", "starting_structure": "a measured one from the Crystallography Open Database"}, "ground_state": {"method": "r²SCAN+rVV10", "program": "dft", "energy_above_hull_meV_per_atom": 143, "magnetic_order": "antiferromagnetic"}, "notes_on_the_results": {"notes": ["The conductivity isn't settled, since the calculation gives its phonons a mean width of 23.8% of their frequencies, counting none as over 100%, which is too wide for the method, whose limit is 8%. That width may be the method's error, since the crystal has stiff bonds, with phonons up to 3434 cm⁻¹, and where such bonds swing, as in a molecular ion, this method can overstate four-phonon scattering. Without four-phonon scattering, whose calculated rates are unsure once they are so high, the mean width would be 4.4%. The fitted force constants give no imaginary phonon.", "Much of the heat would pass by tunnelling between modes, which this method overestimates in a crystal of weakly bound layers, chains or molecules. The solution itself came to 1.93 W/(m K), as a mean over directions. That and the figures below may be far off, and count as no values. In our tests, crystals that were too anharmonic mostly came out at 0.4 to 0.9 times their measured conductivities, but CuI at 4 times. The force constants were fitted to the forces in 70 randomly displaced supercells, with Born charges found by perturbation theory with PBEsol+U, on the crystal as relaxed in that, with a U of 2.8 eV on Cr.", "By direction, the solution came to 1.69 W/(m K) along a, 1.95 along b and 2.08 along c, and its principal values are 1.57, 1.89 and 2.33. The lowest lies 38° from a. The lowest isn't settled, since much of it is tunnelling between modes, which this method overestimates across weakly bound layers or chains. The middle principal value, 1.89, may be too high, since 74% of it is tunnelling between modes, which this method overestimates across weakly bound chains or molecules.", "The heat capacity is 3.20 MJ/(m³ K). In displacements as large as classical thermal motion's, the cubic forces are 20% of the harmonic ones. The strongest bonds set that figure, which says little of a loosely held atom. Over all the modes, most of which carry little heat, the phonons' widths are on average 23.8% of their frequencies, and would be 4.4% without four-phonon scattering. Four-phonon collisions make 44% of the scattering of those that carry the heat.", "Half of the heat is carried by phonons below 52 cm⁻¹, and nine tenths below 173, in a spectrum that reaches 3434 and whose widest gap runs from 1672 to 3061. Half is carried by free paths of over 4.8 nm, in modes that hold 0.51% of the heat capacity. Half is carried by phonons that are faster than 2.8 km/s, and half by those that live longer than 1.4 ps. These medians follow whichever modes still carry the heat, so more scattering can raise them.", "By frequency, in steps of 50 cm⁻¹ from zero, the shares of the heat are 43, 42, 4, 3, 2, 1 and 0%, with 5% above 350. By branch, counted from the lowest at each wavevector, the first 6 carry 29, 30, 24, 3, 1 and 1%, and the other 69 together 13%.", "These are the 8 modes with the largest shares of the heat on this mesh of 245 wavevectors, each with its number of equivalent wavevectors, its frequency, speed and lifetime, and their joint share: branch 3 at q = (0, 1/7, 0), ×2, 43 cm⁻¹, 4.9 km/s, 4.9 ps, 6.3%; branch 3 at q = (1/7, 0, 0), ×2, 52 cm⁻¹, 5.6 km/s, 2.9 ps, 5.1%; branch 1 at q = (1/7, 0, 0), ×2, 24 cm⁻¹, 2.6 km/s, 6.9 ps, 2.8%; branch 1 at q = (0, 1/7, 0), ×2, 18 cm⁻¹, 2.4 km/s, 8.4 ps, 2.6%; branch 2 at q = (1/7, −1/7, 0), ×2, 33 cm⁻¹, 2.9 km/s, 5.6 ps, 2.5%; branch 1 at q = (0, 0, 1/5), ×2, 16 cm⁻¹, 1.9 km/s, 11 ps, 2.5%; branch 3 at q = (1/7, 0, −1/5), ×2, 62 cm⁻¹, 4.8 km/s, 1.4 ps, 2.0%; branch 2 at q = (0, 1/7, 0), ×2, 34 cm⁻¹, 4.0 km/s, 2.2 ps, 1.9%. The modes nearest Γ also stand for the longer waves that the mesh misses, so their shares, and those of the lowest frequencies, depend on the mesh. The four-phonon rates are sampled at random, so the lifetime and share of a mode that is scattered mostly that way can be far off.", "It would be 33% higher without four-phonon scattering, the same with one isotope of each element, and the same by relaxation times. Tunnelling between modes gives 74% of it, or 1.4 W/(m K), which is left out of the shares of the heat above. Our own correction for the longest sound waves, which phono3py's mesh samples poorly, gives 5% of the conductivity. In grains of 100 nm, whose walls scatter every phonon, it is 1.89 W/(m K), or 98% as much. That includes 1.4 W/(m K) of tunnelling, which was calculated again with the walls' scattering added to the modes' widths. Of the heat in those grains, tunnelling aside, half is carried below 55 cm⁻¹ and nine tenths below 187, and the lowest three branches carry 81%. Tunnelling isn't calculated again for the mean values without four-phonon scattering and with one isotope of each element, but is held at 1.4 W/(m K).", "By the fitted force constants, the lowest optical mode at Γ is 81 cm⁻¹, with 55% of its kinetic energy on O (17% on O4 and 16% on O3), 25% on S and 16% on N; and the lowest mode of the waves that double the cell, at q = (0, 0, 1/2), is 30 cm⁻¹, moving the atoms mostly along b, with 43% of its kinetic energy on O (14% on O4 and 12% on O1), 21% on S, 19% on Cr and 14% on N. Under 40 cm⁻¹ the fit can be off by tens of cm⁻¹, and can hide a weak instability. A mode can be low because its atoms are heavy, so these shares needn't show which atom is held most loosely.", "At 600 K its phonons are strongly damped. Heat then also shifts their frequencies, which is left out, and can change the value by a third or more. The widths and the four-phonon share may be too high, and the conductivity too low, since the crystal has stiff bonds, with phonons up to 3434 cm⁻¹, and where such bonds swing, as in a molecular ion, this method can overstate four-phonon scattering. Hydrogen's zero-point motion is large, and its effect on the force constants is left out. In our test, r²SCAN gave LiH 1.5 times its measured conductivity, and NaH 3 times a pressed pellet's.", "A separate calculation of its harmonic spectrum, by frozen waves, found no imaginary mode at its own wavevectors."]}, "run_times": {"this_property": ["Drawing of randomly displaced supercells: 10 s on 4 vCPUs (Intel Xeon).", "r²SCAN+rVV10 single point, 74 runs (spin-polarised): from 12 s (150 atoms, 4 k-points) to 2.6 min (250 atoms, 2×2×2 k-mesh) on 16 vCPUs, summing to 73 min.", "PBEsol+U single point, 2 runs (50 atoms, 24 k-points, spin-polarised): 15 to 29 s each on 16 vCPUs (Intel Xeon).", "PBEsol+U search for the lowest filling of the orbitals (50 atoms, 8 k-points, spin-polarised, light settings): 17 s on 4 vCPUs (Intel Xeon).", "PBEsol+U relaxation, 2 runs (50 atoms, spin-polarised): 39 s (96 k-points, 2 steps) and 45 s (24 k-points, 11 steps) on 16 vCPUs (Intel Xeon).", "PBEsol+U single point with band energies, 2 runs (50 atoms, 96 k-points, spin-polarised): 43 s (bands at 46 k-points) and 63 s (bands at 104 k-points) on 16 vCPUs (Intel Xeon).", "PBEsol+U DFPT permittivity and Born charges with their ground state (50 atoms, 40 k-points, further k-points of its own for the field's response, spin-polarised): 61 s on 16 vCPUs (Intel Xeon).", "phono3py and FourPhonon, phonon Boltzmann transport with three-phonon scattering and randomly sampled four-phonon processes, after a fit of force constants to given forces (25 atoms, 245 three-phonon q-points): 20 min on 16 vCPUs (Intel Xeon).", "Together these used 26 vCPU-hours."]}}